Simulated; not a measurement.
{"material": "amorphous ZnSnO₃", "defect": "Li in place of Zn", "method": "These results are calculated by density functional theory, in the hybrid HSE06 unless a key names another functional. The film is modelled by 6 periodic cells, with no surface, which were chosen from 8 for a low energy and a wide gap. First the learned potential PET-MAD-S 1.6 quenched them from the melt at about 60 K/ps, with springs to keep hot anions from pairing. r²SCAN then aged each by keeping whichever of over 100 local disturbances lowered it, and r²SCAN+rVV10 relaxed it to zero stress. Plain r²SCAN then relaxed its atoms once more. Each site is a random Zn atom of a cell. The film only relaxes about the defect, and isn't melted or annealed with it, so an impurity that was there during growth may be bonded otherwise. Our plane-wave PAW DFT code relaxed each charge at fixed volume and spin, first in r²SCAN (500 eV) from distorted starts and from the neighbouring charges' structures, and then in HSE06 (450 eV) from the best of those, at the k-point (¼, ¼, ¼), with Γ too for the band edges. Spin–orbit coupling and zero-point motion are left out. Charged cells have Kumagai and Oba's correction, and vertical levels that of Gake et al., both in our own code, with the film's dielectric constants from perturbation theory in r²SCAN, at Γ in one to three of its cells.", "known_error": "In our tests, mostly on vacancies, H and main-group guests in oxides and nitrides, a site's thermodynamic level in HSE06 moved by 0.05 eV in VASP at the same structures (root mean square), by 0.2 in a cell four times as large, and by 0.2 with 60% more starts, which moved a mean of six sites by 0.1. Most hardly moved, and a few by 1 eV or more. Those starts moved HSE06's vertical levels by 0.4 eV, and formation energies in both HSE06 and r²SCAN by 0.2, apart from two sites in Si₃N₄. Where we compared them, HSE06's gaps of such cells lay from about 1.5 eV under measured ones (SiO₂ and AlN) to about 1 over (Nb₂O₅), so whether a level near an edge is in a real film's gap isn't settled.", "check_against_measurements": "In HSE06, eleven vertical levels in amorphous oxides were 0.9 eV from measured absorption, photoemission and detrapping energies (root mean square), which misses our bar of 0.6, though an absorption also has the attraction that these leave out. The error in a change was 1.2 eV, against 2.1 for predicting none. HSE06's thermodynamic levels in two silicate glasses failed against redox potentials in melts: under 80% of pairs were in order, and changes were worse than predicting none. A melt compensates each charge and these cells don't, and the errors follow the defect's charge, by about 1 eV for each unit.", "definitions": "A level is the Fermi level at which two relaxed charges are equal in energy, whatever barrier lies between them. A vertical level keeps the atoms of its first charge, and has no attraction between electron and hole. Each method's edges are its own highest filled and lowest empty levels of the same cell with nothing added. They can be tail states, and they and the film's own traps can lie on the miscoordinated atoms that a fast quench leaves. U is the level at which a charge gains an electron less that at which it loses one. It is given only at sites where every carrier is on or beside the defect, and the spin on the Li changes in both steps with no bond between anions made or broken, so its mean needn't be the difference of the mean levels. A carrier counts as spread if under about half of it lies in a sphere of 15 atoms' volume. So small a cell can't hold a shallow, hydrogen-like state. A state with no unpaired electron is spin-restricted. Each method has its own state of each charge, which is the lowest that it found, except that one with a spread carrier has to be 0.7 eV lower to count, and one with a carrier trapped elsewhere 0.5 eV. Charges that weren't tried can be lower, as the film itself can trap further carriers. A bond is any contact within 0.45 Å of the covalent radii's sum that no third atom bridges at over 80°. Formation energies have the Fermi level at the method's own valence edge, and exchange atoms with bcc Li and hcp Zn. They leave out what the glass itself gained, where undoing the defect shows a gain. If the Li held all the change, its formal valence would be the charge plus 2. An atom's spin or share is that in its Voronoi cell.", "charges_tried": ["0", "−1"], "site": "1 of 6", "place_angstrom": [7.08, 7.7, 5.61], "bonds_of_the_Zn_that_was_there_in_r2scan": "O at 1.92, O at 1.97, O at 2.04, O at 2.08 Å", "the_host_cells_atoms_by_number_of_bonds_in_r2scan": {"O": {"2": 1, "3": 37, "4": 25}, "Sn": {"4": 1, "5": 3, "6": 17}, "Zn": {"4": 13, "5": 8}}, "structure_before_relaxing_made_from_the_r2scan_host": {"lattice_angstrom": [[10.799, 0.252, 0.291], [0.252, 10.941, -0.074], [0.291, -0.074, 10.643]], "positions_angstrom": {"O1": [6.51, 0.92, 1.59], "O2": [8.51, 8.46, 8.79], "O3": [3.35, 7.03, 10.05], "O4": [1.83, 7.25, 5.17], "O5": [8.7, 5.5, 8.69], "O6": [9.95, 6.02, 1.6], "O7": [6.91, 10.3, 9.82], "O8": [4.83, 1.74, 10.33], "O9": [7.88, 2.51, 9.58], "O10": [3.38, 1.54, 7.78], "O11": [5.25, 3.6, 7.55], "O12": [9.6, 1.03, 5.96], "O13": [0.93, 9.76, 4.57], "O14": [3.6, 4.59, 0.73], "O15": [1.62, 7.01, 1.68], "O16": [9.94, 3.93, 10.55], "O17": [7.92, 3.6, 6.75], "O18": [5.85, 6.64, 6.92], "O19": [7.98, 9.49, 5.99], "O20": [0.37, 5.46, 3.86], "O21": [3.72, 10.07, 10.21], "O22": [7.04, 3.66, 1.33], "O23": [10.04, 3.41, 4.67], "O24": [1.67, 1.72, 10.28], "O25": [6.2, 4.75, 9.78], "O26": [8.6, 6.66, 6.14], "O27": [9.25, 11.02, 8.39], "O28": [8.6, 8.75, 1.28], "O29": [1.96, 3.29, 6.01], "O30": [10.8, 5.48, 7.01], "O31": [9.49, 2.58, 2.19], "O32": [4.8, 1.53, 5.27], "O33": [3.15, 5.47, 6.84], "O34": [3.21, 10.28, 5.42], "O35": [1.3, 3.38, 1.96], "O36": [5.71, 9.14, 1.21], "O37": [1.4, 10.39, 7.95], "O38": [10.59, 8.8, 6.87], "O39": [5.91, 4.59, 4.98], "O40": [3.18, 5.03, 4.1], "O41": [9.2, 10.91, 3.46], "O42": [5.79, 10.15, 3.89], "O43": [6.98, 7.64, 3.64], "O44": [5.98, 7.48, 9.57], "O45": [0.38, 8.91, 0.02], "O46": [1.98, 4.32, 9.0], "O47": [11.11, 6.68, 9.24], "O48": [5.64, 9.64, 7.41], "O49": [2.97, 8.11, 7.64], "O50": [1.06, 10.74, 1.96], "O51": [4.67, 7.82, 4.86], "O52": [1.94, 1.51, 4.16], "O53": [9.42, 0.45, 0.53], "O54": [4.78, 3.0, 2.86], "O55": [8.41, 5.19, 3.49], "O56": [4.76, 6.61, 2.02], "O57": [3.22, 8.94, 2.57], "O58": [7.09, 2.25, 4.18], "O59": [9.94, 8.42, 3.5], "O60": [6.85, 1.24, 7.35], "O61": [3.83, 0.55, 2.27], "O62": [10.58, 2.77, 7.88], "O63": [7.37, 6.58, 0.84], "Sn64": [2.48, 10.59, 3.38], "Sn65": [10.82, 4.52, 8.84], "Sn66": [9.68, 7.17, 7.73], "Sn67": [8.8, 1.93, 7.72], "Sn68": [8.12, 4.8, 10.51], "Sn69": [9.74, 9.96, 5.19], "Sn70": [7.51, 10.16, 7.87], "Sn71": [2.51, 0.41, 9.1], "Sn72": [6.2, 2.79, 5.97], "Sn73": [8.1, 1.92, 0.8], "Sn74": [10.1, 9.98, 1.9], "Sn75": [10.3, 4.42, 2.87], "Sn76": [1.59, 5.22, 5.44], "Sn77": [5.09, 10.94, 0.46], "Sn78": [5.5, 1.13, 3.38], "Sn79": [1.82, 8.97, 6.3], "Sn80": [7.45, 8.41, 10.55], "Sn81": [4.7, 6.2, 0.04], "Sn82": [5.17, 8.38, 2.98], "Sn83": [8.53, 7.08, 2.59], "Sn84": [4.56, 5.96, 5.49], "Zn85": [5.11, 9.93, 5.66], "Zn86": [2.45, 8.61, 0.64], "Zn87": [6.69, 4.13, 3.25], "Zn88": [0.41, 2.14, 5.58], "Zn89": [4.82, 8.05, 8.12], "Zn90": [9.0, 1.83, 4.1], "Zn91": [2.35, 6.45, 8.49], "Zn92": [0.93, 7.38, 3.45], "Zn93": [10.67, 10.22, 9.44], "Zn94": [3.22, 3.55, 7.62], "Zn95": [0.45, 1.55, 1.29], "Zn96": [11.11, 7.16, 0.51], "Zn97": [2.97, 1.35, 5.91], "Zn98": [5.0, 3.22, 0.96], "Zn99": [6.78, 5.19, 7.82], "Zn100": [5.9, 2.32, 8.89], "Zn101": [2.95, 5.79, 2.3], "Zn102": [2.87, 3.06, 3.32], "Zn103": [9.0, 4.88, 5.54], "Zn104": [2.08, 3.57, 0.09], "Li105": [7.08, 7.7, 5.61]}}, "gap_in_hse06_ev": 2.4, "gap_in_r2scan_ev": 1.2, "levels": [{"charges": "0/−1", "above_valence_edge_in_hse06_ev": 0.5, "below_conduction_edge_in_hse06_ev": 1.91, "above_valence_edge_in_r2scan_ev": 0.13, "notes_on_hse06": ["Here the spin changes on the atoms beside the Li, and hardly on the Li itself."]}], "vertical_levels": [{"from_charge": "0", "to_charge": "−1", "above_valence_edge_in_hse06_ev": 1.77, "below_conduction_edge_in_hse06_ev": 0.63}], "states_in_hse06": [{"charge": "0", "unpaired_electrons": 1, "carriers": "on or beside the defect", "lowest_of_the_charges_tried_at_fermi_levels": "below 0.50 eV", "formation_energy_in_r2scan_ev": 0.55, "bonds_of_the_added_Li": "O at 1.90, O at 1.93, O at 1.98, O at 2.23, Zn at 2.82 Å", "atoms_with_most_spin": [{"atom": "O26", "spin": 0.86, "from_the_added_atom_angstrom": 1.9, "bonds": "Li at 1.93, Zn at 2.02, Sn at 2.11 Å"}], "other_minima": [{"uncorrected_energy_over_this_in_hse06_ev": -0.39, "unpaired_electrons": 1, "carriers": "some trapped elsewhere in the film"}, {"uncorrected_energy_over_this_in_hse06_ev": 0.25, "unpaired_electrons": 1}], "unpaired_electrons_tried_in_either_method": [1], "starts": {"HSE06": 4, "r²SCAN": 10}, "largest_force_ev_per_angstrom": 0.023, "relaxed_positions_of_atoms_that_moved_over_0.15_angstrom": {"Li105": [7.11, 7.82, 5.49]}}, {"charge": "−1", "unpaired_electrons": 0, "lowest_of_the_charges_tried_at_fermi_levels": "above 0.50 eV", "formation_energy_in_r2scan_ev": 0.68, "correction_included_in_hse06_ev": 0.23, "bonds_of_the_added_Li": "O at 1.86, O at 1.91, O at 1.98, Zn at 2.90 Å", "unpaired_electrons_tried_in_either_method": [0], "starts": {"HSE06": 2, "r²SCAN": 7}, "largest_force_ev_per_angstrom": 0.012, "relaxed_positions_of_atoms_that_moved_over_0.15_angstrom": {"O18": [5.71, 6.59, 7.02], "O26": [8.45, 6.58, 6.29], "Zn85": [5.1, 9.7, 5.63], "Zn99": [7.11, 5.43, 7.49], "Zn100": [5.92, 2.5, 8.93], "Li105": [7.26, 7.77, 5.49]}}]}